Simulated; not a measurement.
{"material": "Zn₀.₀₆₂₅Mg₀.₉₃₇₅S₀.₄₃₇₅Se₀.₅₆₂₅/In₀.₈₁₂₅Al₀.₁₈₇₅As₀.₁₂₅P₀.₈₇₅ on ZnS₀.₃₇₅Te₀.₆₂₅(110)", "family": "junctions between semiconductors of different families", "design": {"substrate": "ZnS0.375Te0.625", "face": "110", "first": "Zn0.0625Mg0.9375S0.4375Se0.5625", "second": "In0.8125Al0.1875As0.125P0.875"}, "junction": "Zn₀.₀₆₂₅Mg₀.₉₃₇₅S₀.₄₃₇₅Se₀.₅₆₂₅/In₀.₈₁₂₅Al₀.₁₈₇₅As₀.₁₂₅P₀.₈₇₅ on ZnS₀.₃₇₅Te₀.₆₂₅(110)", "substrate": "ZnS0.375Te0.625", "face": "110", "method": "VASP. Each layer is strained to the substrate's lattice and relaxed in r²SCAN+rVV10. Its band edges are HSE06's, plus the shift that spin–orbit coupling gives the valence edge in r²SCAN. A superlattice of the two, relaxed in r²SCAN, lines them up. An alloy's conduction edge is the centre of its lowest unfolded valley. Its valence edge comes from the centre of its cell's three top levels, split again by the standard three-band formula, with its parents' calculated splitting under this strain and the cell's own strength of spin–orbit coupling.", "check_against_measurements": {"summary": "Against 14 measured junctions between families, the barrier for holes missed by 0.38 eV on average and by up to 0.75. Ten have germanium or its tin alloy as one side, six of them from one laboratory, and all ten steps came out too large in size. Only two join a III–V to a II–VI, and both came out about 0.2 eV too small. The other two, with silicon and copper chloride, came out 0.6 eV too small, and silicon-rich layers were left out of these rules after that was seen. Ten were measured on (001), where the offset depends on the interface's make-up, and all were calculated on (110). Barriers for electrons missed by 0.34 on average, their changes were no better than predicting none, and the gaps weren't scored.", "properties": {"barrier for holes": {"bar": "missed, with values 0.38 eV off on average against a bar of 0.34, though its error in a change is 0.17 where predicting no change has 0.49", "least_change_taken_as_resolved": "0.65 eV"}}, "failed": {"barrier for electrons": "an error in a change of 0.34 eV, against a bar of 0.17 and 0.33 for predicting no change"}}, "limits": "The atoms are at rest and the interfaces abrupt. Each layer is taken as coherent and uniform, whether or not it could be grown so. This method's gaps are mostly too small, by up to about 0.3 eV in cubic III–V compounds, 0.5 in cubic II–VI ones and 0.9 in ZnO, so it can close a narrow gap that is really open. Real interfaces between families mix and dope each other, which is left out. Against the centre of the top levels in cells of 256 atoms, in r²SCAN without spin–orbit coupling, an alloy's valence edge was mostly within 0.04 eV, but up to 0.12 too low in alloys of very unlike anions, whose highest, partly localised level lay up to 0.18 above it. The small cell also mixes the valleys, so the conduction edge can lie 0.3 eV above the cell's lowest level, and is then uncertain by about 0.1.", "definition": "A barrier is the step in energy that a carrier meets in passing from the first layer into the second, as the mean of the superlattice's two interfaces. For electrons it is the second layer's conduction edge less the first's, and for holes the first layer's valence edge less the second's.", "barriers_eV": {"HSE06": {"electrons": -0.422, "holes": -1.585}, "HSE06 with spin–orbit coupling": {"electrons": -0.422, "holes": -1.543}}, "alignment_as_calculated": "of type I, with both carriers in the second layer, though its smaller barrier is near enough to zero for the method's error to change the type", "first_layer": {"material": "Zn0.0625Mg0.9375S0.4375Se0.5625", "cell": "one special quasirandom structure of 32 atoms", "unstrained_a_by_Vegards_law_A": 5.791, "mean_strain_in_plane_percent": 0.47, "strain_along_growth_axis_percent": -0.42, "mean_tensile_stress_in_plane_GPa": 0.4, "mean_bond_lengths_A": {"Mg–S": 2.465, "Mg–Se": 2.56, "Zn–S": 2.373, "Zn–Se": 2.488}, "band_gap_eV": {"HSE06": 3.717, "HSE06 with spin–orbit coupling": 3.637}, "HSE06_valleys_above_conduction_edge_eV": {"Γ": [0.0], "X": [0.63, 0.63, 0.63], "Δ": [0.81, 0.81, 0.81], "L": [1.64, 1.64, 1.68, 1.67]}, "splitting_of_top_two_valence_bands_from_its_parents_under_this_strain_eV": 0.033, "small_cells_own_highest_level_above_the_valence_edge_eV": 0.051, "structure_before_relaxing": {"cell_A": [[8.228, 0.0, 0.0], [0.0, 11.636, 0.0], [0.0, 0.0, 8.167]], "symbols": ["Mg", "S", "Zn", "Se", "Mg", "Se", "Mg", "S", "Mg", "S", "Mg", "Se", "Mg", "S", "Mg", "Se", "Mg", "Se", "Mg", "S", "Mg", "Se", "Mg", "S", "Mg", "Se", "Mg", "Se", "Mg", "Se", "Mg", "S"], "positions_A": [[0.0, 0.0, 1.021], [0.0, 1.454, 3.063], [2.057, 2.909, 3.063], [2.057, 4.364, 1.021], [0.0, 0.0, 5.104], [0.0, 1.454, 7.146], [2.057, 2.909, 7.146], [2.057, 4.364, 5.104], [0.0, 5.818, 1.021], [0.0, 7.272, 3.063], [2.057, 8.727, 3.063], [2.057, 10.182, 1.021], [0.0, 5.818, 5.104], [0.0, 7.272, 7.146], [2.057, 8.727, 7.146], [2.057, 10.182, 5.104], [4.114, 0.0, 1.021], [4.114, 1.454, 3.063], [6.171, 2.909, 3.063], [6.171, 4.364, 1.021], [4.114, 0.0, 5.104], [4.114, 1.454, 7.146], [6.171, 2.909, 7.146], [6.171, 4.364, 5.104], [4.114, 5.818, 1.021], [4.114, 7.272, 3.063], [6.171, 8.727, 3.063], [6.171, 10.182, 1.021], [4.114, 5.818, 5.104], [4.114, 7.272, 7.146], [6.171, 8.727, 7.146], [6.171, 10.182, 5.104]]}, "structure_after_relaxing": {"cell_A": [[8.228, 0.0, 0.0], [0.0, 11.636, 0.0], [0.0, 0.0, 8.156]], "symbols": ["Mg", "S", "Zn", "Se", "Mg", "Se", "Mg", "S", "Mg", "S", "Mg", "Se", "Mg", "S", "Mg", "Se", "Mg", "Se", "Mg", "S", "Mg", "Se", "Mg", "S", "Mg", "Se", "Mg", "Se", "Mg", "Se", "Mg", "S"], "positions_A": [[0.021, 0.102, 1.106], [0.036, 1.558, 3.094], [1.981, 2.921, 3.127], [2.019, 4.334, 1.083], [-0.055, 0.033, 5.039], [-0.03, 1.492, 7.126], [2.036, 2.96, 7.056], [2.013, 4.343, 5.025], [-0.059, 5.855, 1.024], [-0.022, 7.228, 3.078], [1.999, 8.623, 3.06], [2.036, 10.165, 1.028], [-0.0, 5.798, 5.092], [-0.023, 7.221, 7.118], [1.996, 8.627, 7.136], [2.024, 10.165, 5.092], [4.11, 0.032, 1.03], [4.073, 1.569, 3.084], [6.242, 2.994, 3.063], [6.206, 4.381, 1.03], [4.169, -0.059, 5.073], [4.129, 1.501, 7.103], [6.173, 3.026, 7.137], [6.211, 4.382, 5.091], [4.171, 5.737, 1.03], [4.146, 7.24, 3.079], [6.242, 8.711, 3.122], [6.205, 10.193, 1.037], [4.111, 5.65, 5.066], [4.136, 7.212, 7.102], [6.233, 8.722, 7.076], [6.204, 10.185, 5.085]]}}, "second_layer": {"material": "In0.8125Al0.1875As0.125P0.875", "cell": "one special quasirandom structure of 32 atoms", "unstrained_a_by_Vegards_law_A": 5.831, "mean_strain_in_plane_percent": -0.22, "strain_along_growth_axis_percent": 0.01, "mean_tensile_stress_in_plane_GPa": -0.2, "mean_bond_lengths_A": {"Al–As": 2.465, "Al–P": 2.387, "In–As": 2.601, "In–P": 2.545}, "band_gap_eV": {"HSE06": 1.71, "HSE06 with spin–orbit coupling": 1.672}, "HSE06_valleys_above_conduction_edge_eV": {"Γ": [0.0], "X": [0.63, 0.6, 0.53], "L": [0.61, 0.62, 0.6, 0.6], "Δ": [0.69, 0.67, 0.6]}, "splitting_of_top_two_valence_bands_from_its_parents_under_this_strain_eV": 0.016, "small_cells_own_highest_level_above_the_valence_edge_eV": 0.005, "structure_before_relaxing": {"cell_A": [[8.228, 0.0, 0.0], [0.0, 11.636, 0.0], [0.0, 0.0, 8.257]], "symbols": ["In", "P", "In", "As", "In", "P", "In", "P", "In", "P", "In", "P", "In", "P", "In", "P", "In", "P", "In", "P", "Al", "As", "Al", "P", "In", "P", "In", "P", "Al", "P", "In", "P"], "positions_A": [[0.0, 0.0, 1.032], [0.0, 1.454, 3.096], [2.057, 2.909, 3.096], [2.057, 4.364, 1.032], [0.0, 0.0, 5.161], [0.0, 1.454, 7.225], [2.057, 2.909, 7.225], [2.057, 4.364, 5.161], [0.0, 5.818, 1.032], [0.0, 7.272, 3.096], [2.057, 8.727, 3.096], [2.057, 10.182, 1.032], [0.0, 5.818, 5.161], [0.0, 7.272, 7.225], [2.057, 8.727, 7.225], [2.057, 10.182, 5.161], [4.114, 0.0, 1.032], [4.114, 1.454, 3.096], [6.171, 2.909, 3.096], [6.171, 4.364, 1.032], [4.114, 0.0, 5.161], [4.114, 1.454, 7.225], [6.171, 2.909, 7.225], [6.171, 4.364, 5.161], [4.114, 5.818, 1.032], [4.114, 7.272, 3.096], [6.171, 8.727, 3.096], [6.171, 10.182, 1.032], [4.114, 5.818, 5.161], [4.114, 7.272, 7.225], [6.171, 8.727, 7.225], [6.171, 10.182, 5.161]]}, "structure_after_relaxing": {"cell_A": [[8.228, 0.0, 0.0], [0.0, 11.636, 0.0], [0.0, 0.0, 8.247]], "symbols": ["In", "P", "In", "As", "In", "P", "In", "P", "In", "P", "In", "P", "In", "P", "In", "P", "In", "P", "In", "P", "Al", "As", "Al", "P", "In", "P", "In", "P", "Al", "P", "In", "P"], "positions_A": [[-0.018, 0.029, 1.008], [-0.007, 1.47, 3.105], [2.095, 2.874, 3.178], [2.058, 4.346, 1.045], [-0.024, 0.02, 5.17], [-0.11, 1.558, 7.195], [2.053, 2.906, 7.141], [2.156, 4.467, 5.15], [-0.064, 5.839, 1.019], [-0.014, 7.281, 3.111], [2.091, 8.715, 3.129], [2.055, 10.169, 1.028], [-0.019, 5.802, 5.165], [-0.006, 7.311, 7.196], [2.096, 8.733, 7.18], [2.149, 10.284, 5.157], [4.125, -0.007, 1.052], [4.126, 1.355, 3.202], [6.138, 2.915, 3.131], [6.166, 4.256, 0.938], [4.131, -0.019, 5.129], [4.224, 1.442, 7.109], [6.177, 2.948, 7.182], [6.076, 4.374, 5.252], [4.174, 5.826, 1.014], [4.134, 7.162, 3.203], [6.141, 8.723, 3.134], [6.168, 10.144, 1.034], [4.136, 5.792, 5.172], [4.121, 7.19, 7.104], [6.132, 8.738, 7.171], [6.072, 10.26, 5.145]]}}, "superlattice_before_relaxing": {"cell_A": [[8.228, 0.0, 0.0], [0.0, 11.636, 0.0], [0.0, 0.0, 32.805]], "symbols": ["Mg", "S", "Zn", "Se", "Mg", "Se", "Mg", "S", "Mg", "S", "Mg", "Se", "Mg", "S", "Mg", "Se", "Mg", "Se", "Mg", "S", "Mg", "Se", "Mg", "S", "Mg", "Se", "Mg", "Se", "Mg", "Se", "Mg", "S", "Mg", "S", "Zn", "Se", "Mg", "Se", "Mg", "S", "Mg", "S", "Mg", "Se", "Mg", "S", "Mg", "Se", "Mg", "Se", "Mg", "S", "Mg", "Se", "Mg", "S", "Mg", "Se", "Mg", "Se", "Mg", "Se", "Mg", "S", "In", "P", "In", "As", "In", "P", "In", "P", "In", "P", "In", "P", "In", "P", "In", "P", "In", "P", "In", "P", "Al", "As", "Al", "P", "In", "P", "In", "P", "Al", "P", "In", "P", "In", "P", "In", "As", "In", "P", "In", "P", "In", "P", "In", "P", "In", "P", "In", "P", "In", "P", "In", "P", "Al", "As", "Al", "P", "In", "P", "In", "P", "Al", "P", "In", "P"], "positions_A": [[0.021, 0.102, 1.106], [0.036, 1.558, 3.094], [1.981, 2.921, 3.127], [2.019, 4.334, 1.083], [8.173, 0.033, 5.039], [8.198, 1.492, 7.126], [2.036, 2.96, 7.056], [2.013, 4.343, 5.025], [8.169, 5.855, 1.024], [8.206, 7.228, 3.078], [1.999, 8.623, 3.06], [2.036, 10.165, 1.028], [8.227, 5.798, 5.092], [8.205, 7.221, 7.118], [1.996, 8.627, 7.136], [2.024, 10.165, 5.092], [4.11, 0.032, 1.03], [4.073, 1.569, 3.084], [6.242, 2.994, 3.063], [6.206, 4.381, 1.03], [4.169, 11.577, 5.073], [4.129, 1.501, 7.103], [6.173, 3.026, 7.137], [6.211, 4.382, 5.091], [4.171, 5.737, 1.03], [4.146, 7.24, 3.079], [6.242, 8.711, 3.122], [6.205, 10.193, 1.037], [4.111, 5.65, 5.066], [4.136, 7.212, 7.102], [6.233, 8.722, 7.076], [6.204, 10.185, 5.085], [0.021, 0.102, 9.261], [0.036, 1.558, 11.25], [1.981, 2.921, 11.282], [2.019, 4.334, 9.239], [8.173, 0.033, 13.194], [8.198, 1.492, 15.282], [2.036, 2.96, 15.212], [2.013, 4.343, 13.181], [8.169, 5.855, 9.18], [8.206, 7.228, 11.234], [1.999, 8.623, 11.216], [2.036, 10.165, 9.183], [8.227, 5.798, 13.248], [8.205, 7.221, 15.273], [1.996, 8.627, 15.291], [2.024, 10.165, 13.247], [4.11, 0.032, 9.185], [4.073, 1.569, 11.239], [6.242, 2.994, 11.219], [6.206, 4.381, 9.186], [4.169, 11.577, 13.228], [4.129, 1.501, 15.258], [6.173, 3.026, 15.292], [6.211, 4.382, 13.246], [4.171, 5.737, 9.186], [4.146, 7.24, 11.234], [6.242, 8.711, 11.278], [6.205, 10.193, 9.193], [4.111, 5.65, 13.221], [4.136, 7.212, 15.258], [6.233, 8.722, 15.231], [6.204, 10.185, 13.241], [8.21, 0.029, 17.32], [8.221, 1.47, 19.416], [2.095, 2.874, 19.489], [2.058, 4.346, 17.356], [8.204, 0.02, 21.481], [8.117, 1.558, 23.506], [2.053, 2.906, 23.453], [2.156, 4.467, 21.461], [8.164, 5.839, 17.33], [8.214, 7.281, 19.422], [2.091, 8.715, 19.441], [2.055, 10.169, 17.339], [8.209, 5.802, 21.477], [8.222, 7.311, 23.507], [2.096, 8.733, 23.491], [2.149, 10.284, 21.468], [4.125, 11.629, 17.363], [4.126, 1.355, 19.513], [6.138, 2.915, 19.442], [6.166, 4.256, 17.25], [4.131, 11.617, 21.441], [4.224, 1.442, 23.42], [6.177, 2.948, 23.494], [6.076, 4.374, 21.563], [4.174, 5.826, 17.325], [4.134, 7.162, 19.515], [6.141, 8.723, 19.445], [6.168, 10.144, 17.345], [4.136, 5.792, 21.483], [4.121, 7.19, 23.415], [6.132, 8.738, 23.482], [6.072, 10.26, 21.457], [8.21, 0.029, 25.566], [8.221, 1.47, 27.663], [2.095, 2.874, 27.736], [2.058, 4.346, 25.603], [8.204, 0.02, 29.728], [8.117, 1.558, 31.753], [2.053, 2.906, 31.699], [2.156, 4.467, 29.708], [8.164, 5.839, 25.577], [8.214, 7.281, 27.669], [2.091, 8.715, 27.687], [2.055, 10.169, 25.586], [8.209, 5.802, 29.724], [8.222, 7.311, 31.754], [2.096, 8.733, 31.738], [2.149, 10.284, 29.715], [4.125, 11.629, 25.61], [4.126, 1.355, 27.76], [6.138, 2.915, 27.689], [6.166, 4.256, 25.497], [4.131, 11.617, 29.687], [4.224, 1.442, 31.667], [6.177, 2.948, 31.741], [6.076, 4.374, 29.81], [4.174, 5.826, 25.572], [4.134, 7.162, 27.761], [6.141, 8.723, 27.692], [6.168, 10.144, 25.592], [4.136, 5.792, 29.73], [4.121, 7.19, 31.662], [6.132, 8.738, 31.729], [6.072, 10.26, 29.703]]}, "superlattice_after_relaxing": {"cell_A": [[8.228, 0.0, 0.0], [0.0, 11.636, 0.0], [0.0, 0.0, 32.805]], "symbols": ["Mg", "S", "Zn", "Se", "Mg", "Se", "Mg", "S", "Mg", "S", "Mg", "Se", "Mg", "S", "Mg", "Se", "Mg", "Se", "Mg", "S", "Mg", "Se", "Mg", "S", "Mg", "Se", "Mg", "Se", "Mg", "Se", "Mg", "S", "Mg", "S", "Zn", "Se", "Mg", "Se", "Mg", "S", "Mg", "S", "Mg", "Se", "Mg", "S", "Mg", "Se", "Mg", "Se", "Mg", "S", "Mg", "Se", "Mg", "S", "Mg", "Se", "Mg", "Se", "Mg", "Se", "Mg", "S", "In", "P", "In", "As", "In", "P", "In", "P", "In", "P", "In", "P", "In", "P", "In", "P", "In", "P", "In", "P", "Al", "As", "Al", "P", "In", "P", "In", "P", "Al", "P", "In", "P", "In", "P", "In", "As", "In", "P", "In", "P", "In", "P", "In", "P", "In", "P", "In", "P", "In", "P", "In", "P", "Al", "As", "Al", "P", "In", "P", "In", "P", "Al", "P", "In", "P"], "positions_A": [[-0.003, 0.154, 1.036], [0.029, 1.499, 3.101], [1.978, 2.841, 3.175], [2.026, 4.311, 1.183], [8.174, -0.051, 5.014], [8.2, 1.423, 7.091], [2.047, 2.877, 7.051], [2.017, 4.285, 5.046], [8.15, 5.794, 1.055], [8.194, 7.15, 3.11], [1.986, 8.543, 3.023], [2.026, 10.193, 1.057], [8.226, 5.719, 5.1], [8.204, 7.15, 7.108], [1.986, 8.563, 7.106], [2.025, 10.085, 5.055], [4.116, 0.029, 1.039], [4.071, 1.508, 3.121], [6.234, 2.906, 3.022], [6.186, 4.249, 0.905], [4.168, 11.501, 5.085], [4.139, 1.427, 7.104], [6.179, 2.965, 7.09], [6.201, 4.32, 5.036], [4.174, 5.705, 0.928], [4.145, 7.163, 3.022], [6.238, 8.624, 3.148], [6.202, 10.184, 1.121], [4.104, 5.603, 5.035], [4.131, 7.147, 7.081], [6.238, 8.642, 7.062], [6.201, 10.112, 5.087], [0.016, 0.028, 9.219], [0.033, 1.488, 11.198], [1.983, 2.847, 11.22], [2.017, 4.275, 9.199], [8.174, -0.055, 13.117], [8.199, 1.398, 15.214], [2.048, 2.865, 15.101], [2.015, 4.273, 13.104], [8.162, 5.787, 9.163], [8.201, 7.154, 11.204], [1.99, 8.545, 11.184], [2.027, 10.089, 9.154], [8.227, 5.716, 13.204], [8.208, 7.199, 15.192], [1.981, 8.634, 15.296], [2.022, 10.096, 13.198], [4.102, -0.054, 9.177], [4.073, 1.489, 11.22], [6.238, 2.913, 11.173], [6.203, 4.31, 9.145], [4.17, 11.484, 13.195], [4.142, 1.409, 15.225], [6.179, 2.965, 15.248], [6.204, 4.31, 13.194], [4.171, 5.667, 9.167], [4.137, 7.162, 11.22], [6.236, 8.621, 11.24], [6.202, 10.116, 9.167], [4.105, 5.586, 13.222], [4.135, 7.226, 15.22], [6.249, 8.707, 15.189], [6.207, 10.118, 13.168], [8.229, -0.06, 17.474], [8.227, 1.552, 19.426], [2.098, 2.978, 19.416], [2.064, 4.342, 17.195], [8.204, 0.111, 21.506], [8.118, 1.641, 23.535], [2.056, 2.986, 23.461], [2.159, 4.528, 21.445], [8.2, 5.842, 17.421], [8.228, 7.377, 19.433], [2.098, 8.818, 19.481], [2.06, 10.127, 17.309], [8.213, 5.875, 21.483], [8.225, 7.383, 23.52], [2.096, 8.811, 23.517], [2.151, 10.379, 21.507], [4.12, 11.569, 17.458], [4.123, 1.431, 19.51], [6.14, 2.997, 19.473], [6.169, 4.366, 17.33], [4.135, 11.706, 21.455], [4.232, 1.527, 23.438], [6.184, 3.034, 23.533], [6.079, 4.446, 21.602], [4.144, 5.829, 17.504], [4.127, 7.262, 19.593], [6.141, 8.812, 19.421], [6.175, 10.13, 17.258], [4.135, 5.862, 21.529], [4.121, 7.268, 23.448], [6.136, 8.817, 23.492], [6.074, 10.339, 21.456], [8.209, 0.112, 25.597], [8.223, 1.537, 27.704], [2.094, 2.953, 27.779], [2.058, 4.417, 25.629], [8.201, 0.117, 29.798], [8.112, 1.645, 31.824], [2.063, 2.922, 31.699], [2.159, 4.554, 29.761], [8.169, 5.922, 25.605], [8.218, 7.364, 27.704], [2.09, 8.809, 27.708], [2.055, 10.254, 25.607], [8.208, 5.894, 29.773], [8.227, 7.312, 31.868], [2.09, 8.699, 31.646], [2.151, 10.376, 29.745], [4.125, 11.714, 25.626], [4.127, 1.429, 27.783], [6.143, 2.987, 27.722], [6.169, 4.338, 25.535], [4.135, 11.724, 29.736], [4.246, 1.493, 31.739], [6.183, 3.0, 31.709], [6.074, 4.467, 29.826], [4.172, 5.904, 25.601], [4.134, 7.254, 27.775], [6.145, 8.815, 27.719], [6.168, 10.224, 25.609], [4.138, 5.89, 29.739], [4.116, 7.186, 31.712], [6.139, 8.704, 31.682], [6.071, 10.342, 29.753]]}, "run_times": ["r²SCAN+rVV10 relaxation of a strained layer in VASP, 2 runs (32 atoms): 1,220 to 3,291 s each on 16 vCPUs (AMD EPYC, Intel Xeon).", "r²SCAN and HSE06 levels of a strained layer in VASP, 2 runs (32 atoms): 969 to 1,628 s each on 16 vCPUs (AMD EPYC).", "r²SCAN levels of a strained layer, without and with spin–orbit coupling, in VASP, 2 runs (32 atoms): 528 to 965 s each on 16 vCPUs (AMD EPYC, Intel Xeon).", "r²SCAN relaxation of the superlattice in VASP (128 atoms): 2,033 s on 60 vCPUs (Intel Xeon)."]}